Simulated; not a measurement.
{"formula": "CsNa(SH)2", "space_group": "I4/m", "property": "Bader charges", "method": {"name": "r²SCAN, with Bader's analysis of the density", "program": "our DFT code", "known_error": "In our tests on over 100 crystals, our DFT code's and VASP's mean charges of an element differed by 0.01 e in the median, and by about 0.3 e at most, in perchlorates, where our DFT code's match a calculation with all the electrons."}, "notes": ["A Bader charge is not an oxidation state: in a salt it's usually smaller, and in an alloy it also counts how the atoms share the space.", "Our own script averages the atoms' charges, and gives any maximum of the density on a bond between two like atoms of a non-metal or metalloid to those atoms.", "The remaining notes are on the crystal's structure and ground state.", "The gap in r²SCAN is typically 20 to 30% too narrow, by our tests."], "values": {"mean_charges_e": {"Cs": 0.81, "Na": 0.86, "H": -0.07, "S": -0.77}, "mean_basin_volumes_Å3": {"Cs": 38.5, "Na": 10.6, "H": 7.8, "S": 37.9}}, "structure": {"cell": {"a": 8.157, "c": 8.448}, "sites": [["Cs", "4e", 0, 0, 0.2404], ["Na", "4d", 0, 0.5, 0.25], ["H", "8h", 0.2614, 0.2986, 0], ["S", "8h", 0.1576, 0.6526, 0]], "relaxed_in": "r²SCAN", "starting_structure": "a calculated one, made by putting other elements into a structure from the Materials Project or the Crystallography Open Database and relaxing it with the learned potential PET-OMat"}, "ground_state": {"method": "r²SCAN", "program": "our DFT code", "energy_above_hull_meV_per_atom": 13, "magnetic_order": "none"}, "run_times": {"this_property": ["Our DFT code, r²SCAN single point with Bader charges (12 atoms, 192 k-points): 28 s on 4 vCPUs (Intel Xeon)."]}}